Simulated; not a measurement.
{"formula": "ZnS", "space_group": "P3m1", "property": "effective masses", "method": {"name": "r²SCAN without spin–orbit coupling or phonons, as the bare bands' conductivity masses, averaged over each edge's carriers at 300 K", "program": "The DFT code and BoltzTraP2 26.3.1", "known_error": "In our tests against HSE06 with spin–orbit coupling, r²SCAN's mean masses were 8% off for the electrons of 12 semiconductors and 13% off for the holes of nine, which were mostly too light."}, "notes": ["A carrier's mass is the harmonic mean over directions.", "The distance to the next band is the least at one k-point, among the states within 0.1 eV of the edge.", "Spin–orbit coupling splits a degenerate valence top, and can make the holes' density-of-states mass lighter.", "The remaining notes are on the crystal's structure and ground state.", "The gap in r²SCAN is typically 20 to 30% too narrow, by our tests."], "caution": "Some of these results are doubtful; see the notes after them.", "values": {"electron_mass_mₑ": 0.21, "electron_density_of_states_mass_mₑ": 0.2, "effective_density_of_conduction_states_at_300_K_per_cm3": 2.3e+18, "conduction_bottom_at": "Γ", "distance_to_the_next_conduction_band_eV": 0.01, "hole_mass_mₑ": 1.3, "hole_masses_by_direction_mₑ": {"in the ab plane": 1.1, "along c": 2.2}, "hole_density_of_states_mass_mₑ": 1.9, "effective_density_of_valence_states_at_300_K_per_cm3": 6.6e+19, "valence_top_at": "Γ", "distance_to_the_next_valence_band_eV": 0.0}, "measured": ["Measured on ZnS (phase not stated): electron mass 0.28 m_e (300 K).", "Measured on ZnS (F-43m): electron mass 0.2 m_e (infrared cyclotron resonance in pulsed fields).", "Measured on ZnS (phase not stated): hole mass 0.58 m_e.", "Measured on ZnS (hexagonal): hole mass 0.49 m_e (in the basal plane, heavy hole).", "Measured on ZnS (wurtzite, P63mc): hole mass 1.4 m_e (along c, A valence band).", "Measured on ZnS (phase not stated): hole mass 0.57 m_e (weighted average).", "Measured on ZnS (wurtzite, P63mc): hole mass 0.49 m_e (in the basal plane, 298 K).", "Measured on ZnS (P63mc): hole mass 1.4 m_e (along c, top).", "Measured on ZnS (phase not stated): hole mass 0.59 m_e.", "Measured on ZnS (α, P63mc): hole mass 0.5 m_e (in the basal plane).", "Measured on ZnS (wurtzite, P63mc): hole mass 1.4 m_e (along c)."], "structure": {"cell": {"a": 3.81, "c": 56.043}, "sites": [["Zn", "1a", 0, 0, 0], ["Zn", "1a", 0, 0, 0.1112], ["Zn", "1a", 0, 0, 0.2778], ["Zn", "1a", 0, 0, 0.389], ["Zn", "1a", 0, 0, 0.6112], ["Zn", "1a", 0, 0, 0.7778], ["Zn", "1b", "1/3", "2/3", 0.0556], ["Zn", "1b", "1/3", "2/3", 0.2222], ["Zn", "1b", "1/3", "2/3", 0.4445], ["Zn", "1b", "1/3", "2/3", 0.5557], ["Zn", "1b", "1/3", "2/3", 0.7222], ["Zn", "1b", "1/3", "2/3", 0.8889], ["Zn", "1c", "2/3", "1/3", 0.1667], ["Zn", "1c", "2/3", "1/3", 0.3334], ["Zn", "1c", "2/3", "1/3", 0.5001], ["Zn", "1c", "2/3", "1/3", 0.6667], ["Zn", "1c", "2/3", "1/3", 0.8333], ["Zn", "1c", "2/3", "1/3", 0.9445], ["S", "1a", 0, 0, 0.0696], ["S", "1a", 0, 0, 0.2361], ["S", "1a", 0, 0, 0.3473], ["S", "1a", 0, 0, 0.5696], ["S", "1a", 0, 0, 0.7361], ["S", "1a", 0, 0, 0.9584], ["S", "1b", "1/3", "2/3", 0.0139], ["S", "1b", "1/3", "2/3", 0.1806], ["S", "1b", "1/3", "2/3", 0.4028], ["S", "1b", "1/3", "2/3", 0.5141], ["S", "1b", "1/3", "2/3", 0.6806], ["S", "1b", "1/3", "2/3", 0.8472], ["S", "1c", "2/3", "1/3", 0.1251], ["S", "1c", "2/3", "1/3", 0.2917], ["S", "1c", "2/3", "1/3", 0.4584], ["S", "1c", "2/3", "1/3", 0.6251], ["S", "1c", "2/3", "1/3", 0.7917], ["S", "1c", "2/3", "1/3", 0.9029]], "relaxed_in": "r²SCAN", "starting_structure": "a calculated one from the Materials Project"}, "ground_state": {"method": "r²SCAN", "program": "dft", "energy_above_hull_meV_per_atom": 0, "magnetic_order": "none"}, "notes_on_the_results": {"notes": ["Two bands meet at the valence top, to within 5 meV.", "A check of the slopes at some points suggests that the interpolation makes the holes about 8% too heavy."]}, "run_times": {"this_property": ["r²SCAN single point with band energies, 8 runs (36 atoms, 36 k-points): from 16 s (bands at 16 k-points) to 2.2 min (bands at 160 k-points) on 16 vCPUs (AMD EPYC), summing to 8.7 min.", "BoltzTraP2, band interpolation and Boltzmann transport (36 atoms, 26 bands, 118 irreducible k-points): 22 s on 4 vCPUs (AMD EPYC).", "Together these used 2.3 vCPU-hours."]}}